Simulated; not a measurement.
{"formula": "AgBr", "space_group": "Fm-3m", "property": "a structure, formation energy and energy above competing phases from up to four learned potentials", "method": {"name": "a look by learned potentials, starting from the crystal as relaxed in r²SCAN", "program": "UPET 0.3.1; MACE 0.3.16; ASE 3.30", "run_in": "the learned potential PET-MAD", "as_run": ["Learned potentials relaxed the crystal again, with its symmetry kept, so the structure and all values here come from their relaxations and not from DFT's. They give no moments and no gap. This is PET-MAD's structure."], "in_general": "Up to four learned potentials, and not DFT, relax the crystal, its elements and its likeliest competing phases: PET-MAD 1.6 and PET-OMATPES, which learned r²SCAN, and PET-OMat and MACE-MPA-0, which learned PBE. The first that suits it gives the values. None has dispersion or tells magnetic orders apart. For nine in ten dense, nonmagnetic crystals, volume was within 1% of r²SCAN's, and energy above competing phases within 25 meV per atom. ASE relaxes each structure, and our own scripts compare their energies. A gas is taken as a solid, with a fixed correction to r²SCAN's gas in the potentials that learned that functional."}, "notes": ["potential | learned from | space group | volume (Å³ per atom) | formation energy (eV per atom) | height above the lowest mixture (meV per atom) | height above the formula's lowest other listed structure (meV per atom)", "Fixed settings of the potentials' relaxations of a crystal and its competing phases, unless a run says otherwise: BFGS moves the atoms and the cell together, in steps of up to 0.15 Å, until the forces are under 0.003 eV/Å or ten energies in a row lie within 0.04 meV per atom. It stops after 300 steps, or fewer in a cell of over 20 atoms, and has then settled only if its energy moved by under 2 meV per atom in the last fifth of those steps."], "values": {"volume_in_a_learned_potential_at_its_own_relaxed_structure_in_Å³_per_atom": 24.33, "formation_energy_in_a_learned_potential_at_its_own_relaxed_structures_in_eV_per_atom": -0.445, "energy_above_competing_phases_in_a_learned_potential_at_its_own_relaxed_structures_in_meV_per_atom": -37}, "structure": {"cell": {"a": 5.785}, "sites": [["Ag", "4a", 0, 0, 0], ["Br", "4b", 0.5, 0.5, 0.5]], "relaxed_in": "r²SCAN", "starting_structure": "a measured one from the Crystallography Open Database"}, "notes_on_the_results": {"notes": ["Learned potentials relaxed the crystal again, with its symmetry kept, so the structure and all values here come from their relaxations and not from DFT's. They give no moments and no gap. This is PET-MAD's structure.", "Relaxed AgBr: space group Fm-3m, 2 atoms in the primitive cell, 24.33 Å³ per atom, 6.41 g/cm³", "{\"group\": \"Fm-3m\", \"cell\": {\"a\": 5.795}, \"sites\": [[\"Ag\", \"4a\", 0, 0, 0], [\"Br\", \"4b\", 0.5, 0.5, 0.5]]}", "Neighbours: Ag has 6 Br at 2.90 Å [AgBr₆ octahedron]. Br has 6 Ag at 2.90 Å.", "PET-MAD | r²SCAN | Fm-3m | 24.33 | −0.445 | −37 | −26", "PET-OMATPES | r²SCAN | Fm-3m | 24.22 | −0.450 | −50 | −22", "PET-OMat | PBE | Fm-3m | 24.85 | −0.329 | −25 | 38", "MACE-MPA-0 | PBE | Fm-3m | 25.02 | −0.330 | −21 | 40", "Each potential's energies are on its own scale. It relaxed the elements too, and the listed phases that were likeliest to compete: 3 compounds of other formulas and one other structure of this formula. In PET-MAD the energy above these competing phases is −37 meV per atom, which is the height above the mixture.", "In each potential, the lowest mixture is 92% Ag₅Br₆ (from Alexandria, space group C2/m) and 8% elemental Ag (space group Fm-3m), by atoms. In each potential, the formula's lowest other listed structure is AgBr (structure by analogy, space group P6_3mc).", "Relaxing the crystal took 2 steps in PET-MAD, 2 steps in PET-OMATPES (from PET-MAD's result), 2 steps in PET-OMat and 2 steps in MACE-MPA-0."]}, "run_times": {"this_calculation": ["The learned potentials MACE-MPA-0, PET-MAD, PET-OMat and PET-OMATPES, relaxation in each, 11 runs: from 12 s (2 atoms) to 33 s (7 atoms) on 4 vCPUs, summing to 4.5 min."]}}